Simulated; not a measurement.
{"formula": "TaSe2", "space_group": "R3m", "property": "surface energy and work function", "of": {"face": "(0 0 0 1)", "terminations": ["Se, with Ta at 1.65 Å, Se at 3.31 Å and Se at 6.39 Å beneath it as cut", "Se, with Ta at 1.64 Å beneath it as cut"]}, "method": {"name": "r²SCAN+rVV10 on a slab", "program": "dft", "known_error": "In our r²SCAN tests on four faces of Fe and Ni, work functions were 0.25 to 1.0 eV too low, and Fe's mean surface energy matched measurement; other magnets' are untested."}, "notes": ["The slab was started in the crystal's magnetic order, and no other was tried at the face.", "The surface stress is rough: in our test on one face of a metal, it went from 0.8 to 1.9 N/m with the mesh and the thickness.", "Layers, chains or molecules can stay where the learned potential left them, with forces under the limit, so the outer atoms' moves are unsure.", "The moments are sizes, for each element's outermost atoms, however deep those lie. Each is within a sphere whose radius is about 0.4 of its atom's shortest bond, so a change in that bond at the face changes the value by that alone.", "The cut breaks no bond between nearest neighbours.", "The slab's two sides differ, so its energy and stress are their means, and any pair of numbers is in the order of the terminations.", "The slab is bare and stoichiometric. A learned potential (PET-OMat) chose its cut and starting positions, from which r²SCAN+rVV10 relaxed it, with its middle held. A reconstruction may have been missed, and no other thickness was tried.", "The values leave out spin–orbit coupling."], "caution": "The crystal's structure or ground state is in some doubt; see the notes after the results.", "values": {"mean_surface_energy_J_per_m2": 0.21, "cleavage_energy_meV_per_A2": 26.1, "work_function_eV": [5.48, 4.83], "mean_tensile_surface_stress_averaged_over_directions_N_per_m": -0.1, "outer_atoms_move_out_from_slab_middle_A": [{"Se": 0.0}, {"Se": 0.0}], "moment_within_spheres_of_topmost_atoms_μB": [{"Ta": 0.37}, {"Ta": 0.02}], "their_moment_within_spheres_in_the_crystal_μB": [{"Ta": 0.34}, {"Ta": 0.02}]}, "measured": ["Measured on TaSe2 (P63/mmc): work function 5.5 eV (film, 4 layers, in-situ ultraviolet photoemission)."], "structure": {"cell": {"a": 3.469, "c": 38.142}, "sites": [["Ta", "3a", 0, 0, 0], ["Ta", "3a", 0, 0, 0.1662], ["Se", "3a", 0, 0, 0.2903], ["Se", "3a", 0, 0, 0.4561], ["Se", "3a", 0, 0, 0.543], ["Se", "3a", 0, 0, 0.7097]], "relaxed_in": "r²SCAN+rVV10", "starting_structure": "a calculated one from the Materials Project", "slab": {"atoms": 6, "thickness_A": 12.7, "surface_cell": {"a": 3.47, "b": 3.47, "gamma": 120.0}}}, "ground_state": {"method": "r²SCAN+rVV10", "program": "dft", "energy_above_hull_meV_per_atom": 9, "magnetic_order": "ferromagnetic", "kind_of_order_is_decided_in_this_method": false}, "notes_on_the_results": {"notes": ["Another cut of this face gives 0.21 J/m², as the mean of its two sides.", "The remaining notes are on the crystal's structure and ground state.", "The crystal lies 9 meV per atom above another structure of this formula, a measured one (COD 2310532) in space group P6_3/mmc.", "The magnetic order is undecided, since a rougher run with opposed spins, which are slight within the atomic spheres, ended near or below parallel spins and wasn't followed up. DFT often gives a metal weak moments that the real one lacks, so this one's may not be real.", "The ground state leaves out spin–orbit coupling, which is strong on Ta, and can change or remove the moments, and with them the order and any gap."]}, "run_times": {"this_property": ["The learned potential PET-OMat, first guess at the structure, which DFT may not use (6 atoms): 12 s on 4 vCPUs (Intel Xeon).", "The learned potential PET-OMat, screening and relaxations of candidate slabs (at most 96 atoms, 13 faces): 3.4 min on 16 vCPUs (AMD EPYC).", "r²SCAN+rVV10 relaxation in a fixed cell, 2 runs (6 atoms, 121 k-points, spin-polarised, cell with vacuum): 17 s (4 steps) and 19 s (3 steps) on 16 vCPUs (AMD EPYC).", "r²SCAN+rVV10 single point, 3 runs (6 atoms, spin-polarised): from 27 s (256 k-points, cell with vacuum) to 66 s (1,536 k-points) on 16 vCPUs (AMD EPYC), summing to 2.0 min.", "Together these used 97 vCPU-minutes.", "These runs were for 2 cuts of its faces together."]}}